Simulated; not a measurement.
{"formula": "Ni3Sn4", "space_group": "C2/m", "property": "the elastic constants, and the bulk, shear and Young's moduli", "method": {"name": "small strains, starting from the crystal as relaxed in PBEsol", "program": "our DFT code", "run_in": "PBEsol", "as_run": ["Our DFT code strained the relaxed crystal, in PBEsol."], "in_general": "The cell is strained slightly along each independent direction, its atoms are relaxed, and the elastic constants are read from the stresses, in the ground state's own method and magnetic order. The moduli are Hill's means for a dense polycrystal at 0 K. They say how a perfect crystal gives at first, and nothing of when it yields or breaks. Our DFT code, VASP or ABINIT gives the forces and stresses, and our own scripts fit the constants to them. Outside our DFT code they also relax the atoms, and they correct VASP's stress for its cutoff."}, "notes": ["Our DFT code strained the relaxed crystal, in PBEsol."], "structure": {"cell": {"a": 12.113, "b": 4.034, "c": 5.187, "beta": 105.27}, "sites": [["Ni", "2a", 0, 0, 0], ["Ni", "4i", 0.2158, 0, 0.3362], ["Sn", "4i", 0.1713, 0, 0.8113], ["Sn", "4i", 0.4276, 0, 0.6875]], "relaxed_in": "PBEsol", "starting_structure": "a measured one from the Crystallography Open Database"}, "values": {"bulk_modulus_in_GPa": 116, "shear_modulus_in_GPa": 55, "Young's_modulus_in_GPa": 143}, "notes_on_the_results": {"notes": ["Elastic constants in GPa (atoms relaxed under strains of about 2%, x along a and y in the plane of a and b): C₁₁ = 203, C₁₂ = 76.1, C₁₃ = 72.3, C₂₂ = 176, C₂₃ = 92.0, C₃₃ = 189, C₄₄ = 69.2, C₅₅ = 56.6, C₆₆ = 51.7, C₁₅ = −25.8, C₂₅ = 7.3, C₃₅ = −6.8, C₄₆ = 11.3.", "A polycrystal, by Hill's mean: bulk modulus 116 GPa, shear modulus 55.2 GPa, Young's modulus 143 GPa, Poisson's ratio 0.29."]}, "run_times": {"this_calculation": ["Our DFT code, PBEsol relaxation in a fixed cell for the elastic constants, 8 runs (7 atoms, 3,757 k-points): from 79 s (5 steps) to 5.6 min (6 steps) on 16 vCPUs, summing to 23 min."]}}